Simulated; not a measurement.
{"formula": "MgZr(BO3)2", "space_group": "R-3", "property": "lattice thermal conductivity", "of": {"temperature_K": 600}, "method": {"name": "the phonons' Boltzmann equation with three-phonon, four-phonon and isotope scattering, and wave-like tunnelling between branches, on forces from r²SCAN", "program": "The DFT code, phono3py 4.13 and FourPhonon 1.3, with our own scripts for the force constants", "known_error": "In our test of r²SCAN near 300 K on 44 crystals that are bonded in three dimensions, it lay typically 13% above single crystals' measured values and 50% above polycrystals', and one in ten was off by a factor of 2."}, "notes": ["The crystal is taken as perfectly ordered, and any mixing of its elements on one kind of site, as in a solid solution, would usually lower the conductivity, and greatly if their masses differ widely.", "The conductivity is a mean over directions, for the perfect lattice as it is at 0 K, whether or not that survives to this temperature.", "The force constants were fitted to the forces in 142 randomly displaced supercells, with Born charges found by perturbation theory with r²SCAN.", "The strongest bonds set the cubic forces' share, which says little of a loosely held atom.", "The carriers' medians are weighted by the heat that each mode carries, and that of the free path needn't be the product of the other two. These medians follow whichever modes still carry the heat, so more scattering can raise them.", "Branches are counted from the lowest at each wavevector.", "The phonons' mesh has 1,089 wavevectors, and a listed mode's share of the heat is that of all its equivalent wavevectors together. The modes nearest Γ also stand for the longer waves that the mesh misses, so their shares, and those of the lowest frequencies, depend on the mesh.", "Tunnelling between branches is in the conductivity, and is left out of the shares of the heat and of the medians.", "Wavevectors q are in the reciprocal axes of the conventional cell.", "The remaining notes are on the crystal's structure and ground state.", "The gap in r²SCAN is typically 20 to 30% too narrow, by our tests."], "values": {"conductivity_W_per_m_K": 4.6, "conductivity_by_axis_W_per_m_K": {"a": 5.0, "b": 5.0, "c": 3.9}, "isotopically_pure_conductivity_W_per_m_K": 4.8, "conductivity_in_100_nm_grains_W_per_m_K": 3.8, "conductivity_by_axis_within_one_100_nm_grain_W_per_m_K": {"a": 4.2, "b": 4.2, "c": 2.9}, "frequency_below_which_heat_is_carried_in_100_nm_grains_cm-1": {"50%": 116, "90%": 363}, "percent_of_heat_by_the_lowest_three_branches_in_100_nm_grains": 66, "lattice_thermal_diffusivity_mm2_per_s": 1.3, "isochoric_heat_capacity_MJ_per_m3_K": 3.54, "heat_carriers": {"median_free_path_nm": 12, "median_speed_km_per_s": 3.9, "median_lifetime_ps": 2.7, "percent_of_heat_capacity_that_carries_half_the_heat": 1.0}, "frequency_below_which_heat_is_carried_cm-1": {"50%": 101, "90%": 296}, "percent_of_heat_by_frequency_cm-1": {"0 to 50": 19, "50 to 100": 31, "100 to 150": 22, "150 to 200": 5, "200 to 250": 10, "250 to 300": 5, "300 to 350": 1, "350 to 400": 1, "400 to 450": 2, "450 to 500": 0, "over 500": 5}, "percent_of_heat_by_branch": {"1": 23, "2": 28, "3": 21, "4": 4, "5": 5, "6": 4, "7 to 30": 16}, "modes_that_carry_the_most_heat": [{"branch": 2, "at": "q = (1/11, 0, 0)", "equivalent_wavevectors": 6, "frequency_cm-1": 38, "speed_km_per_s": 5.3, "lifetime_ps": 19, "percent_of_heat": 5.4}, {"branch": 2, "at": "q = (1/11, 0, 1/3)", "equivalent_wavevectors": 6, "frequency_cm-1": 45, "speed_km_per_s": 4.3, "lifetime_ps": 29, "percent_of_heat": 4.7}, {"branch": 3, "at": "q = (1/11, 0, 0)", "equivalent_wavevectors": 6, "frequency_cm-1": 66, "speed_km_per_s": 8.7, "lifetime_ps": 6.2, "percent_of_heat": 4.6}, {"branch": 3, "at": "q = (0, 0, 1/3)", "equivalent_wavevectors": 2, "frequency_cm-1": 52, "speed_km_per_s": 7.0, "lifetime_ps": 21, "percent_of_heat": 3.7}, {"branch": 1, "at": "q = (0, 1/11, 1/3)", "equivalent_wavevectors": 6, "frequency_cm-1": 47, "speed_km_per_s": 4.6, "lifetime_ps": 15, "percent_of_heat": 2.7}, {"branch": 1, "at": "q = (1/11, 0, 1/3)", "equivalent_wavevectors": 6, "frequency_cm-1": 40, "speed_km_per_s": 4.1, "lifetime_ps": 14, "percent_of_heat": 2.1}, {"branch": 3, "at": "q = (0, 1/11, 1/3)", "equivalent_wavevectors": 6, "frequency_cm-1": 76, "speed_km_per_s": 7.1, "lifetime_ps": 4.1, "percent_of_heat": 1.8}, {"branch": 1, "at": "q = (1/11, 0, 0)", "equivalent_wavevectors": 6, "frequency_cm-1": 30, "speed_km_per_s": 4.3, "lifetime_ps": 9.2, "percent_of_heat": 1.7}], "heat_capacity_weighted_anharmonic_linewidth_percent_of_frequency": 2.7, "cubic_forces_at_classical_thermal_displacements_percent_of_harmonic": 19, "four_phonon_percent_of_heat_carrying_phonons_scattering": 9, "tunnelling_percent_of_conductivity": 11}, "structure": {"cell": {"a": 4.753, "c": 15.169}, "sites": [["Mg", "3a", 0, 0, 0], ["Zr", "3b", 0, 0, 0.5], ["B", "6c", 0, 0, 0.2515], ["O", "18f", 0.0021, 0.2908, 0.2502]], "relaxed_in": "r²SCAN", "starting_structure": "a calculated one, made by putting other elements into a structure from the Materials Project or the Crystallography Open Database and relaxing it with the learned potential PET-OMat"}, "ground_state": {"method": "r²SCAN", "program": "dft", "energy_above_hull_meV_per_atom": 16, "magnetic_order": "none"}, "notes_on_the_results": {"notes": ["The conductivity would be 10% higher without four-phonon scattering, and unchanged in the relaxation-time approximation.", "Our own correction for the longest sound waves, which phono3py's mesh samples poorly, gives 11% of the conductivity.", "The grains' walls are taken to scatter every phonon. The conductivity in grains includes 0.50 W/(m K) of tunnelling, which was calculated again with the walls' scattering added to the modes' widths. The values by axis within one grain include tunnelling.", "Tunnelling isn't calculated again for the mean values without four-phonon scattering and with one isotope of each element, but is held at 0.50 W/(m K).", "By the fitted force constants, the lowest optical mode at Γ is 175 cm⁻¹, with 56% of its kinetic energy on O and 37% on Zr; and the lowest mode of the waves that double the cell, at q = (0, 0, 3/2), is 103 cm⁻¹, moving the atoms mostly perpendicular to c, with 64% of its kinetic energy on Zr and 29% on O. A mode can be low because its atoms are heavy, so these shares needn't show which atom is held most loosely.", "A separate calculation of its harmonic spectrum, by frozen waves, found no imaginary mode at its own wavevectors."]}, "run_times": {"this_property": ["Drawing of randomly displaced supercells: 2 s on 4 vCPUs (Intel Xeon).", "r²SCAN single point, 132 runs: from 5 s (30 atoms, 12 k-points) to 21 s (50 atoms, 9 k-points) on 4 vCPUs (AMD EPYC), summing to 29 min.", "r²SCAN single point, 14 runs (50 atoms, 12 k-points): 7 to 11 s each on 16 vCPUs (AMD EPYC), summing to 2.0 min.", "r²SCAN DFPT permittivity and Born charges with their ground state (10 atoms, 100 k-points, further k-points of its own for the field's response): 7 s on 16 vCPUs (AMD EPYC).", "phono3py and FourPhonon, phonon Boltzmann transport with three-phonon scattering and randomly sampled four-phonon processes, after a fit of force constants to given forces (10 atoms, 1,089 three-phonon q-points): 4.6 min on 16 vCPUs (AMD EPYC).", "Together these used 3.7 vCPU-hours."]}}